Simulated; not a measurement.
{"formula": "Fe4Ni5Zn", "space_group": "Pmmm", "property": "electric field gradients and quadrupole couplings", "method": {"name": "r²SCAN", "program": "our DFT code", "known_error": "In our tests on 74 crystals, none a known magnet or with a U, 83 quadrupole couplings lay typically 10% from the measured ones, but small ones can be far off, and in four salts with nearly degenerate d orbitals Fe's Mössbauer splittings were mostly 1.6 to 3 times too large."}, "notes": ["The gradients are for atoms at rest. Vzz is the tensor's principal value of largest size. A coupling is the size of eQVzz/h, for the isotope's tabulated quadrupole moment Q (Stone, IAEA, INDC(NDS)-0833, 2021). A site's number counts its element's sites in the structure's order.", "The gradients are those of the magnetic state, whose order, uneven filling of the orbitals or slight distortion can give a site a gradient or an asymmetry that the structure's symmetry forbids. Where it makes a site's atoms differ, the largest is given. An NQR line leaves out the hyperfine field of that order, which would split it.", "The remaining notes are on the crystal's structure and ground state.", "r²SCAN puts the magnetic metals Cr, Fe and Co too low in energy beside many of their compounds, so one that has been made can seem unstable, most of all where that element is among its competing phases.", "r²SCAN can give a metal moments that are too large, or that the real one lacks, and can choose the wrong order."], "caution": "Some of these results are doubtful; see the notes after them.", "structure": {"cell": {"a": 2.535, "b": 3.495, "c": 12.736}, "sites": [["Fe", "2q", 0, 0, 0.0967], ["Fe", "2q", 0, 0, 0.2957], ["Ni", "1f", 0.5, 0.5, 0], ["Ni", "2t", 0.5, 0.5, 0.1976], ["Ni", "2t", 0.5, 0.5, 0.3973], ["Zn", "1c", 0, 0, 0.5]], "relaxed_in": "r²SCAN", "starting_structure": "a calculated one from the Alexandria database"}, "values": {"sites": {"Fe1": {"Vzz_1e21_V_per_m2": 3.29, "asymmetry": 0.51}, "Fe2": {"Vzz_1e21_V_per_m2": -2.16, "asymmetry": 0.36}, "Ni1": {"Vzz_1e21_V_per_m2": -1.25, "asymmetry": 0.15, "isotope": "61Ni", "quadrupole_coupling_size_MHz": 4.9, "highest_NQR_line_MHz": 2.46}, "Ni2": {"Vzz_1e21_V_per_m2": -1.2, "asymmetry": 0.25, "isotope": "61Ni", "quadrupole_coupling_size_MHz": 4.71, "highest_NQR_line_MHz": 2.38}, "Ni3": {"Vzz_1e21_V_per_m2": 1.9, "asymmetry": 0.98, "isotope": "61Ni", "quadrupole_coupling_size_MHz": 7.46, "highest_NQR_line_MHz": 4.28}, "Zn": {"Vzz_1e21_V_per_m2": 2.04, "asymmetry": 0.31, "Vzz_axis": "along a (towards a neighbouring Zn)", "isotope": "67Zn", "quadrupole_coupling_size_MHz": 6.01, "highest_NQR_line_MHz": 1.77}}}, "ground_state": {"method": "r²SCAN", "program": "our DFT code", "energy_above_hull_meV_per_atom": 20, "magnetic_order": "ferromagnetic", "kind_of_order_is_decided_in_this_method": false}, "notes_on_the_results": {"notes": ["The gradient at Ni1, Ni2 and Ni3 is less sure than the known error says. In our repeats of gradients over 0.3 × 10²¹ V/m² that passed our other checks, our DFT code's and VASP's sizes differed by over a quarter at 17 of 48 sites of Ni and 12 of 44 of Ir, against 4% of all others.", "At Fe1, Fe2, Ni1, Ni2 and Ni3, a coarser mesh of k-points may change the gradient by up to a quarter, or by 0.04 × 10²¹ V/m² where it is small.", "Where the asymmetry is near 1, Vzz's sign and axis say little.", "The remaining notes are on the crystal's structure and ground state.", "The magnetic order is undecided, since the lowest states are too close to rank with confidence."]}, "run_times": {"this_property": ["Our DFT code, r²SCAN single point with electric field gradients, 2 runs (10 atoms, spin-polarised): 90 s (1,680 k-points) and 3.5 min (3,500 k-points) on 16 vCPUs (AMD EPYC)."]}}